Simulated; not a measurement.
{"formula": "Ca8AuBi5", "space_group": "I-4", "property": "relaxed structure and formation energy", "method": {"name": "r²SCAN+rVV10", "program": "dft"}, "notes": ["A learned potential took the relaxation's first steps, and DFT finished it. No distortion of lower symmetry was looked for, except any that an order of spins or orbitals brings, so the crystal may be unstable against one.", "The values with spin–orbit coupling rest on a further run, with no atom moved. All the others leave it out. In our tests on four compounds of Pb, formation energies lay 0.12 eV per atom below measured enthalpies on average without the coupling, and 0.03 below with it.", "The hull is built from a list of measured and predicted phases of these elements, in the same method. Most of those were relaxed by a learned potential and then loosely by DFT, which in a few left the potential's cell as it was.", "In our tests the cohesive energies of 22 transition metals missed by 0.4 eV per atom on average, and a compound carries its elements' errors in proportion.", "Without spin–orbit coupling, which lowers free atoms of Tl, Pb, Bi and Po, the cohesive energy is too high.", "A label such as Ca1 counts that element's sites, in the structure's order.", "The formation energy is relative to fcc Ca, fcc Au and rhombohedral Bi.", "Our list of phases has no other structure of this formula, so none was compared.", "Its two gaps alone don't show whether spin–orbit coupling has inverted the bands.", "Without spin–orbit coupling, the gap in r²SCAN+rVV10 of a compound of Pb, Bi or Po can be far wider than the real one, as it is in PbTe and Bi₂Te₃.", "With spin–orbit coupling a gap in r²SCAN+rVV10 is usually too narrow, unless the bands are inverted, so it needn't be nearer the real one than the gap without."], "caution": "Some of these results are doubtful; see the notes after them.", "structure": {"cell": {"a": 9.529, "c": 9.548}, "sites": [["Ca", "8g", 0.0712, 0.3265, 0.9535], ["Ca", "8g", 0.0772, 0.1805, 0.3128], ["Au", "2a", 0, 0, 0], ["Bi", "2c", 0, 0.5, 0.25], ["Bi", "8g", 0.1309, 0.2507, 0.633]], "relaxed_in": "r²SCAN+rVV10", "before_relaxation": {"source": "a calculated one from the Alexandria database", "space_group": "I-4", "cell": {"a": 9.637, "c": 9.66}, "sites": [["Ca", "8g", 0.0709, 0.3258, 0.9535], ["Ca", "8g", 0.0768, 0.1803, 0.3132], ["Au", "2a", 0, 0, 0], ["Bi", "2c", 0, 0.5, 0.25], ["Bi", "8g", 0.1311, 0.251, 0.6331]]}}, "values": {"formation_energy_eV_per_atom": -1.015, "energy_above_hull_meV_per_atom": 32, "cohesive_energy_eV_per_atom": 3.46, "band_gap_eV": 0.7, "gap_is_direct": false, "least_direct_gap_eV": 0.96, "density_g_per_cm3": 5.99, "volume_Å3_per_atom": 30.96, "magnetic_order": "none", "formation_energy_with_spin_orbit_eV_per_atom": -0.991, "band_gap_with_spin_orbit_eV": 0.24, "least_direct_gap_with_spin_orbit_eV": 0.51, "dimensions_of_bonding": 3, "is_polar": false, "nearest_neighbours_Å": {"Ca–Bi": 3.17, "Ca–Au": 3.21}, "neighbours": {"Ca1": "5 Bi at 3.19 to 3.46 Å, 1 Au at 3.21 Å and 3 Ca (1 at 3.57, 1 at 3.61 and 1 at 3.70 Å)", "Ca2": "5 Bi at 3.17 to 3.44 Å, 1 Au at 3.52 Å and 3 Ca (1 at 3.61, 1 at 3.70 and 1 at 3.74 Å)", "Au": "8 Ca (4 at 3.21 and 4 at 3.52 Å)", "Bi1": "8 Ca (4 at 3.19 and 4 at 3.35 Å)", "Bi2": "8 Ca at 3.17 to 3.46 Å"}, "lowest_mixture_of_other_formulas": [{"formula": "Ca5AuBi3", "space_group": "Cmc2_1", "share_of_atoms": 0.643, "formation_energy_eV_per_atom": -1.041, "structure_is_from": "our own calculations"}, {"formula": "Ca3Bi2", "space_group": "Pnma", "share_of_atoms": 0.357, "formation_energy_eV_per_atom": -1.056, "structure_is_from": "our own calculations"}], "energy_above_that_mixture_meV_per_atom": 32}, "notes_on_the_results": {"notes": ["With a gap as narrow as this crystal's, r²SCAN+rVV10 can put the wrong valley lowest, as it does in Ge.", "The relaxed crystal is itself among the listed phases, one from Alexandria.", "No moments survive from a start with parallel spins.", "The band gap is indirect, from Γ to a point near k = (0.58, 0.02, 0.23). The least direct gap lies at a point near k = (0.02, 0.54, 0.27). Here k is in the reciprocal axes of the conventional cell."], "on_the_method": {"known_error": "On compounds with a large volume per atom in our tests, it missed measured formation enthalpies by 0.06 eV per atom and volumes by 1.7% on average. Its competing phases and elements may have used any of our builds. Put on one zero, their energies agreed within 0.13 meV per atom in nine of ten, but about one magnetic run in fifty ended in another state."}}, "run_times": {"relaxation_and_ground_state": ["The learned potential PET-MAD, first guess at the structure, which DFT may not use (14 atoms): 17 s on 4 vCPUs (AMD EPYC).", "r²SCAN+rVV10 single point, 4 runs (14 atoms): from 18 s (96 k-points) to 45 s (128 k-points) on 4 vCPUs (Intel Xeon), summing to 1.8 min.", "r²SCAN+rVV10 relaxation (14 atoms, 45 k-points, 4 steps): 26 s on 4 vCPUs (Intel Xeon 6975P-C).", "r²SCAN+rVV10 single point with band energies, 3 runs (14 atoms, 4×4×4 k-mesh): from 15 s (bands at 15 k-points) to 81 s (bands at 34 k-points) on 4 vCPUs, summing to 2.1 min.", "r²SCAN+rVV10+SOC single point with band energies (14 atoms, 3×3×3 k-mesh, bands at 11 k-points): 2.0 min on 4 vCPUs (Intel Xeon Platinum 8488C).", "r²SCAN+rVV10+SOC single point with band energies (14 atoms, 3×3×3 k-mesh, with a search for the band edges over many further k-points): 20 s on 16 vCPUs (AMD EPYC).", "Together these used 31 vCPU-minutes."]}}